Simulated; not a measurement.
{"series": "Permittivity and gap: perovskite SrTiO₃ with 1 Zn for Ti and 2 M for Ti in 4 formula units, in the lowest arrangement found, stress-free", "what_changes": "M", "about": "These values are gathered from the members' own records, and the series may have further members that aren't given here. A pair of members is compared in the methods that have both. The methods disagree on it if two put it in opposite orders, each by more than any stated margin, and it's otherwise too close to tell if one is within that margin. Signs are counted likewise. A percentage is null where the mean size is within the margin. Agreement between methods doesn't show that they're right.", "quantities": [{"quantity": "1000 over the mean static permittivity", "methods_and_checks": ["DFT in VASP at 0 K, in small ordered cells, from structures that the learned potential PET-MAD proposed. Each functional has its own relaxations. A ferroelectric cell's permittivity is that of one frozen domain. So a dopant or strain that makes it more polar can lower it here, and yet raise it at room temperature, by bringing the Curie point nearer. No such permittivity has a check against measurements. Of the checks against measurements that bear on such cells, r²SCAN+rVV10 passed 2 and missed 3, as the members' records say. It missed the check of changes with doping and alloying. A doped cell is one arrangement in one shape of cell, either of which can decide the sign of a change. Undoped SrTiO₃ is slightly ferroelectric here in r²SCAN+rVV10 and PBEsol, but not in the LDA, so a change that undoes this can raise its permittivity. The real crystal isn't polar even when cold, because of its ions' quantum motion, which is left out here."]}, {"quantity": "the permittivity between fields of ±1 MV/cm along the most polarisable axis", "methods_and_checks": ["DFT in VASP at 0 K, in small ordered cells, from structures that the learned potential PET-MAD proposed. Each functional has its own relaxations. Of the checks against measurements that bear on such cells, r²SCAN+rVV10 passed none and missed 1, as the members' records say. A doped cell is one arrangement in one shape of cell, either of which can decide the sign of a change."]}, {"quantity": "the gap, in eV", "methods_and_checks": ["DFT in VASP at 0 K, in small ordered cells, from structures that the learned potential PET-MAD proposed. Each functional has its own relaxations, but for the hybrids and any G₀W₀, which are on the r²SCAN+rVV10 structures. Of the checks against measurements that bear on such cells, HSE06 passed 1 and missed none, as the members' records say. A doped cell is one arrangement in one shape of cell, either of which can decide the sign of a change."], "agreement": {"margin": 0.02, "all methods": {"on_each_pair's_order": {"agree": 0, "disagree": 0, "too_close_to_tell": 1}}}}]}